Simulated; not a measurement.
{"series": "Ions by the loss of F from IrFX, in the gas", "what_changes": "the ligand X", "about": "These values are gathered from the members' own records, and the series may have further members that aren't given here. A pair of members is compared in the methods that have both. The methods disagree on it if two put it in opposite orders, each by more than any stated margin, and it's otherwise too close to tell if one is within that margin. Signs are counted likewise. A percentage is null where the mean size is within the margin. Agreement between methods doesn't show that they're right.", "quantities": [{"quantity": "the threshold at 0 K of dissociative attachment, with the electron on what is lost, in eV", "methods_and_checks": ["A threshold is the least energy that an electron has to bring for the parts at rest, with no barrier or resonance calculated, and a negative one means that the step gives out energy. Single points in PySCF, in a triple-zeta basis with diffuse functions (quadruple zeta for CCSD(T)), on ωB97X-D3(BJ) structures, with a shared spin–orbit shift and, unless the value is vertical, zero-point energy. A member may never have been made. Each ion has the lowest form that any start reached. Other isomers weren't searched for, and may lie lower. Thresholds of attachment aren't checked against measurements."], "members": [{"member": "e⁻ + IrHF → IrH + F⁻ (X = H)", "note": "The quartet of IrHF lies too close to its doublet to be sure of its spin.", "ωB97M-V": 0.66, "PBE0-D3(BJ)": 0.62, "r²SCAN-D4": 0.78, "B2GP-PLYP-D3(BJ)": 0.51, "CCSD(T)": 0.56}, {"member": "e⁻ + IrMeF → IrMe + F⁻ (X = Me)", "note": "IrMeF has 1 further Ir–H contact at a bonding distance (1.93 Å). The quartet of IrMeF lies too close to its doublet to be sure of its spin.", "ωB97M-V": 0.74, "PBE0-D3(BJ)": 0.81, "r²SCAN-D4": 0.93, "B2GP-PLYP-D3(BJ)": 0.64, "CCSD(T)": 0.72}, {"member": "e⁻ + IrF2 → IrF + F⁻ (X = F)", "ωB97M-V": 1.58, "PBE0-D3(BJ)": 1.65, "r²SCAN-D4": 1.48, "B2GP-PLYP-D3(BJ)": 1.47, "CCSD(T)": 1.53}, {"member": "e⁻ + IrFCl → IrCl + F⁻ (X = Cl)", "ωB97M-V": 1.29, "PBE0-D3(BJ)": 1.38, "r²SCAN-D4": 1.59, "B2GP-PLYP-D3(BJ)": 1.23, "CCSD(T)": 1.34}, {"member": "e⁻ + IrF(NH2) → Ir(NH2) + F⁻ (X = NH2, amido)", "note": "The quartet of IrF(NH2) lies too close to its doublet to be sure of its spin. In the reference determinant of B2GP-PLYP-D3(BJ), IrF(NH2) is a mixture of spins (⟨S²⟩ is 1.01, against 0.75 for a pure doublet), which makes B2GP-PLYP-D3(BJ) less sure.", "ωB97M-V": 1.35, "PBE0-D3(BJ)": 1.42, "r²SCAN-D4": 1.63, "B2GP-PLYP-D3(BJ)": 1.27, "CCSD(T)": 1.41}], "agreement": {"margin": 0.05, "all methods": {"on_each_member's_sign": {"agree": 5, "disagree": 0}, "on_each_pair's_order": {"agree": 7, "disagree": 2, "too_close_to_tell": 1}}, "PBE0-D3(BJ) against ωB97M-V": {"on_each_member's_sign": {"agree": 5, "disagree": 0}, "on_each_pair's_order": {"agree": 9, "disagree": 0, "too_close_to_tell": 1}, "mean_difference": 0.052, "mean_absolute_difference_as_percent_of_the_mean_size": 6.0, "mean_absolute_difference_in_changes_between_members_as_percent_of_their_mean_size": 10.6}, "r²SCAN-D4 against ωB97M-V": {"on_each_member's_sign": {"agree": 5, "disagree": 0}, "on_each_pair's_order": {"agree": 7, "disagree": 2, "too_close_to_tell": 1}, "mean_difference": 0.158, "mean_absolute_difference_as_percent_of_the_mean_size": 17.6, "mean_absolute_difference_in_changes_between_members_as_percent_of_their_mean_size": 39.2}, "B2GP-PLYP-D3(BJ) against ωB97M-V": {"on_each_member's_sign": {"agree": 5, "disagree": 0}, "on_each_pair's_order": {"agree": 9, "disagree": 0, "too_close_to_tell": 1}, "mean_difference": -0.1, "mean_absolute_difference_as_percent_of_the_mean_size": 8.9, "mean_absolute_difference_in_changes_between_members_as_percent_of_their_mean_size": 8.6}, "CCSD(T) against ωB97M-V": {"on_each_member's_sign": {"agree": 5, "disagree": 0}, "on_each_pair's_order": {"agree": 10, "disagree": 0}, "mean_difference": -0.012, "mean_absolute_difference_as_percent_of_the_mean_size": 5.0, "mean_absolute_difference_in_changes_between_members_as_percent_of_their_mean_size": 17.1}}}, {"quantity": "the threshold at 0 K of dissociative ionisation, in eV", "methods_and_checks": ["A threshold is the least energy that an electron has to bring for the parts at rest, with no barrier or resonance calculated, and a negative one means that the step gives out energy. Single points in PySCF, in a triple-zeta basis with diffuse functions (quadruple zeta for CCSD(T)), on ωB97X-D3(BJ) structures, with a shared spin–orbit shift and, unless the value is vertical, zero-point energy. A member may never have been made. Each ion has the lowest form that any start reached. Other isomers weren't searched for, and may lie lower. The check that follows covers only the members that are marked as within it. On 16 measured thresholds of dissociative ionisation (of halomethanes, three hydrides and three carbonyls), ωB97M-V is off by a mean of 0.25 eV (2.1%), which passes the limit of 3% that was set beforehand, as do its trends."], "members": [{"member": "e⁻ + IrHF → IrH⁺ + F + 2 e⁻ (X = H)", "note": "The quartet of IrHF lies too close to its doublet to be sure of its spin.", "ωB97M-V": 12.8, "PBE0-D3(BJ)": 12.65, "r²SCAN-D4": 12.9, "B2GP-PLYP-D3(BJ)": 12.68, "CCSD(T)": 12.64}, {"member": "e⁻ + IrMeF → IrMe⁺ + F + 2 e⁻ (X = Me)", "note": "IrMeF has 1 further Ir–H contact at a bonding distance (1.93 Å). The quartet of IrMeF lies too close to its doublet to be sure of its spin.", "ωB97M-V": 12.37, "PBE0-D3(BJ)": 12.24, "r²SCAN-D4": 12.52, "B2GP-PLYP-D3(BJ)": 12.34, "CCSD(T)": 12.39}, {"member": "e⁻ + IrF2 → IrF⁺ + F + 2 e⁻ (X = F)", "ωB97M-V": 14.26, "PBE0-D3(BJ)": 14.21, "r²SCAN-D4": 14.26, "B2GP-PLYP-D3(BJ)": 14.25, "CCSD(T)": 14.25}, {"member": "e⁻ + IrFCl → IrCl⁺ + F + 2 e⁻ (X = Cl)", "ωB97M-V": 13.65, "PBE0-D3(BJ)": 13.56, "r²SCAN-D4": 13.93, "B2GP-PLYP-D3(BJ)": 13.68, "CCSD(T)": 13.72}, {"member": "e⁻ + IrF(NH2) → Ir(NH2)⁺ + F + 2 e⁻ (X = NH2, amido)", "note": "The quartet of IrF(NH2) lies too close to its doublet to be sure of its spin. In the reference determinant of B2GP-PLYP-D3(BJ), IrF(NH2) is a mixture of spins (⟨S²⟩ is 1.01, against 0.75 for a pure doublet), which makes B2GP-PLYP-D3(BJ) less sure.", "ωB97M-V": 12.73, "PBE0-D3(BJ)": 12.61, "r²SCAN-D4": 12.98, "B2GP-PLYP-D3(BJ)": 12.7, "CCSD(T)": 12.89}], "agreement": {"margin": 0.05, "all methods": {"on_each_member's_sign": {"agree": 5, "disagree": 0}, "on_each_pair's_order": {"agree": 9, "disagree": 1}}, "PBE0-D3(BJ) against ωB97M-V": {"on_each_member's_sign": {"agree": 5, "disagree": 0}, "on_each_pair's_order": {"agree": 9, "disagree": 0, "too_close_to_tell": 1}, "mean_difference": -0.108, "mean_absolute_difference_as_percent_of_the_mean_size": 0.8, "mean_absolute_difference_in_changes_between_members_as_percent_of_their_mean_size": 5.1}, "r²SCAN-D4 against ωB97M-V": {"on_each_member's_sign": {"agree": 5, "disagree": 0}, "on_each_pair's_order": {"agree": 9, "disagree": 1}, "mean_difference": 0.156, "mean_absolute_difference_as_percent_of_the_mean_size": 1.2, "mean_absolute_difference_in_changes_between_members_as_percent_of_their_mean_size": 15.1}, "B2GP-PLYP-D3(BJ) against ωB97M-V": {"on_each_member's_sign": {"agree": 5, "disagree": 0}, "on_each_pair's_order": {"agree": 9, "disagree": 0, "too_close_to_tell": 1}, "mean_difference": -0.032, "mean_absolute_difference_as_percent_of_the_mean_size": 0.3, "mean_absolute_difference_in_changes_between_members_as_percent_of_their_mean_size": 6.8}, "CCSD(T) against ωB97M-V": {"on_each_member's_sign": {"agree": 5, "disagree": 0}, "on_each_pair's_order": {"agree": 9, "disagree": 1}, "mean_difference": 0.016, "mean_absolute_difference_as_percent_of_the_mean_size": 0.6, "mean_absolute_difference_in_changes_between_members_as_percent_of_their_mean_size": 15.3}}}, {"quantity": "the threshold at 0 K of dissociative attachment, with the electron on what remains, in eV", "methods_and_checks": ["A threshold is the least energy that an electron has to bring for the parts at rest, with no barrier or resonance calculated, and a negative one means that the step gives out energy. Single points in PySCF, in a triple-zeta basis with diffuse functions (quadruple zeta for CCSD(T)), on ωB97X-D3(BJ) structures, with a shared spin–orbit shift and, unless the value is vertical, zero-point energy. A member may never have been made. Each ion has the lowest form that any start reached. Other isomers weren't searched for, and may lie lower. Thresholds of attachment aren't checked against measurements."], "members": [{"member": "e⁻ + IrHF → IrH⁻ + F (X = H)", "note": "ωB97M-V is 0.37 eV from CCSD(T) for this value, so the main value is unsure. The quartet of IrHF lies too close to its doublet to be sure of its spin. Its own record has more doubts.", "ωB97M-V": 2.86, "PBE0-D3(BJ)": 2.65, "r²SCAN-D4": 2.76, "B2GP-PLYP-D3(BJ)": 2.69, "CCSD(T)": 2.49}, {"member": "e⁻ + IrMeF → IrMe⁻ + F (X = Me)", "note": "IrMeF has 1 further Ir–H contact at a bonding distance (1.93 Å). The quartet of IrMeF lies too close to its doublet to be sure of its spin. In the reference determinant of B2GP-PLYP-D3(BJ), IrMe⁻ is a mixture of spins (⟨S²⟩ is 0.98, against 0.75 for a pure doublet), which makes B2GP-PLYP-D3(BJ) less sure.", "ωB97M-V": 3.1, "PBE0-D3(BJ)": 2.96, "r²SCAN-D4": 3.12, "B2GP-PLYP-D3(BJ)": 2.96, "CCSD(T)": 2.85}, {"member": "e⁻ + IrF2 → IrF⁻ + F (X = F)", "ωB97M-V": 3.31, "PBE0-D3(BJ)": 3.14, "r²SCAN-D4": 2.99, "B2GP-PLYP-D3(BJ)": 3.07, "CCSD(T)": 2.97}, {"member": "e⁻ + IrFCl → IrCl⁻ + F (X = Cl)", "note": "The doublet of IrCl⁻ lies too close to its quartet to be sure of its spin.", "ωB97M-V": 2.87, "PBE0-D3(BJ)": 2.76, "r²SCAN-D4": 2.93, "B2GP-PLYP-D3(BJ)": 2.71, "CCSD(T)": 2.69}, {"member": "e⁻ + IrF(NH2) → Ir(NH2)⁻ + F (X = NH2, amido)", "note": "The quartet of IrF(NH2) lies too close to its doublet to be sure of its spin. In the reference determinant of B2GP-PLYP-D3(BJ), IrF(NH2) is a mixture of spins (⟨S²⟩ is 1.01, against 0.75 for a pure doublet), which makes B2GP-PLYP-D3(BJ) less sure. Its own record has more doubts.", "ωB97M-V": 3.8, "PBE0-D3(BJ)": 3.72, "r²SCAN-D4": 3.96, "B2GP-PLYP-D3(BJ)": 3.71, "CCSD(T)": 3.65}], "agreement": {"margin": 0.05, "all methods": {"on_each_member's_sign": {"agree": 5, "disagree": 0}, "on_each_pair's_order": {"agree": 8, "disagree": 1, "too_close_to_tell": 1}}, "PBE0-D3(BJ) against ωB97M-V": {"on_each_member's_sign": {"agree": 5, "disagree": 0}, "on_each_pair's_order": {"agree": 9, "disagree": 0, "too_close_to_tell": 1}, "mean_difference": -0.142, "mean_absolute_difference_as_percent_of_the_mean_size": 4.5, "mean_absolute_difference_in_changes_between_members_as_percent_of_their_mean_size": 13.8}, "r²SCAN-D4 against ωB97M-V": {"on_each_member's_sign": {"agree": 5, "disagree": 0}, "on_each_pair's_order": {"agree": 8, "disagree": 1, "too_close_to_tell": 1}, "mean_difference": -0.036, "mean_absolute_difference_as_percent_of_the_mean_size": 4.1, "mean_absolute_difference_in_changes_between_members_as_percent_of_their_mean_size": 48.3}, "B2GP-PLYP-D3(BJ) against ωB97M-V": {"on_each_member's_sign": {"agree": 5, "disagree": 0}, "on_each_pair's_order": {"agree": 9, "disagree": 0, "too_close_to_tell": 1}, "mean_difference": -0.16, "mean_absolute_difference_as_percent_of_the_mean_size": 5.0, "mean_absolute_difference_in_changes_between_members_as_percent_of_their_mean_size": 14.2}, "CCSD(T) against ωB97M-V": {"on_each_member's_sign": {"agree": 5, "disagree": 0}, "on_each_pair's_order": {"agree": 9, "disagree": 0, "too_close_to_tell": 1}, "mean_difference": -0.258, "mean_absolute_difference_as_percent_of_the_mean_size": 8.1, "mean_absolute_difference_in_changes_between_members_as_percent_of_their_mean_size": 25.9}}}]}